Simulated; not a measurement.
{"formula": "MgAl2O4", "space_group": "P3m1", "property": "refractive index and optical absorption", "method": {"name": "r²SCAN by independent particles, moved to HSE06's gap, without excitons, local fields, phonons or spin–orbit coupling", "program": "dft", "known_error": "In our tests on 54 crystals with direct gaps over 1.2 eV, it missed the refractive index measured below the gap by 3% on average, while Abbe numbers were about a quarter too high, and absorption near the edge was often only half the measured."}, "notes": ["The onsets share the error of HSE06's gap. In our tests on 19 crystals other than halides to which it gave over 6 eV, HSE06 missed the measured gap, mostly an edge of absorption, by 0.65 eV on average, and was usually too narrow.", "The remaining notes are on the crystal's structure and ground state.", "The gap in r²SCAN is typically 20 to 30% too narrow, by our tests."], "structure": {"cell": {"a": 5.704, "c": 14.024}, "sites": [["Mg", "1a", 0, 0, 0], ["Mg", "1a", 0, 0, 0.2421], ["Mg", "1a", 0, 0, 0.6205], ["Mg", "1b", "1/3", "2/3", 0.2851], ["Mg", "1b", "1/3", "2/3", 0.9123], ["Mg", "1c", "2/3", "1/3", 0.5771], ["Al", "1b", "1/3", "2/3", 0.6653], ["Al", "1c", "2/3", "1/3", 0.335], ["Al", "1c", "2/3", "1/3", 0.9574], ["Al", "3d", 0.1622, 0.8378, 0.4554], ["Al", "3d", 0.4972, 0.5028, 0.1214], ["Al", "3d", 0.8309, 0.1691, 0.79], ["O", "1a", 0, 0, 0.3816], ["O", "1a", 0, 0, 0.8552], ["O", "1b", "1/3", "2/3", 0.0482], ["O", "1b", "1/3", "2/3", 0.5334], ["O", "1c", "2/3", "1/3", 0.2042], ["O", "1c", "2/3", "1/3", 0.7179], ["O", "3d", 0.1634, 0.8366, 0.7129], ["O", "3d", 0.1794, 0.8206, 0.1922], ["O", "3d", 0.4932, 0.5068, 0.3796], ["O", "3d", 0.5191, 0.4809, 0.8681], ["O", "3d", 0.813, 0.187, 0.0434], ["O", "3d", 0.847, 0.153, 0.5282]], "relaxed_in": "r²SCAN", "starting_structure": "a calculated one from the Materials Project"}, "values": {"refractive_index_at_long_wavelengths": 1.67, "electronic_permittivity": 2.79, "refractive_index_at_589_nm": 1.68, "birefringence_at_long_wavelengths": 0.0, "birefringence_at_589_nm": 0.0, "abbe_number": 77, "onset_of_direct_absorption_at_1_per_μm_eV": 6.74, "onset_above_band_gap_eV": 0.25, "onset_of_direct_absorption_at_10_per_μm_eV": 7.64, "direct_absorption_at_589_nm_per_μm": 0, "efficiency_of_an_ideal_solar_cell_0.5_μm_thick_by_direct_absorption_percent": 0.0}, "measured": ["Measured on MgAl2O4 (Fd-3m): electronic permittivity 3 (from n squared).", "Measured on MgAl2O4 (Fd-3m): electronic permittivity 2.77 (300 K, infrared reflectance).", "Measured on MgAl2O4 (spinel, Fd-3m): refractive index 1.72 (visible light).", "Measured on MgAl2O4 (spinel, Fd-3m): refractive index 1.718 (isotropic).", "Measured on MgAl2O4 (spinel, Fd-3m): refractive index 1.719 (at 589 nm, artificial)."], "ground_state": {"method": "r²SCAN", "program": "dft", "energy_above_hull_meV_per_atom": 25, "magnetic_order": "none"}, "notes_on_the_results": {"notes": ["Every transition is moved up by 1.00 eV, which makes the least direct gap 6.49 eV, as in HSE06. That is also its band gap.", "The transition across r²SCAN's least direct gap, at Γ, is allowed: its Kane energy 2|p|²/m is 1.30 eV, as a mean over polarisations (1.9 across c and 0.00 along c). That is summed over the 2 transitions within about 0.03 eV of the lowest.", "Some polarisation reaches 1 per μm at 6.59 eV, and at 6.80 eV all of them do, a spread of 0.21 eV. By axis, it is first reached at 6.59 eV across c and 6.80 eV along c.", "Up to 13 eV, the mean ε₂, smoothed by 0.1 eV, has a peak of 3.2 at 12.0 eV.", "The remaining notes are on the crystal's structure and ground state.", "The crystal lies 25 meV per atom above another structure of this formula, a measured one (COD 9005807) in space group Fd-3m."]}, "run_times": {"this_property": ["HSE06 single point with band energies (42 atoms, 36 k-points, bands at 3 k-points): 81 s on 16 vCPUs (AMD EPYC).", "r²SCAN single point with independent-particle optics (42 atoms, 50 k-points, 219 bands, k·p interpolation between the k-points): 2.7 min on 4 vCPUs (Intel Xeon).", "r²SCAN single point with independent-particle optics (42 atoms, 50 k-points, 1 k-point for the optics, 67 empty bands): 63 s on 4 vCPUs (Intel Xeon).", "Together these used 36 vCPU-minutes."]}}